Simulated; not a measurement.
{"formula": "Ag3PSe4", "space_group": "P-43n", "property": "phonon spectrum", "method": {"name": "harmonic phonons by finite displacements in r²SCAN", "program": "Our DFT code for the forces and phonopy 4.13 for the interpolation, with our own scripts for the force constants and sums", "known_error": "In our tests of r²SCAN, 11 of 136 crystals with a measured structure had an imaginary mode, and in 7 crystals whose lowest mode was at 20i to 73i cm⁻¹, VASP's lay within 9 cm⁻¹ of it."}, "notes": ["The force constants are from frozen waves at 4 distinct wavevectors, on a superlattice that is at least 14 Å across.", "The LO–TO splitting is from Born charges and ε∞ found by perturbation theory in our DFT code with r²SCAN.", "The zone's boundary is listed only where a wave doubles the cell.", "The dispersion's lines are in the reciprocal axes of the conventional cell, and run from Γ up to the wave that doubles the primitive cell. A point with * is interpolated, which is least sure for the lowest branches, and can make a real mode imaginary. At ζ = 0 the longitudinal modes have their shift for that direction.", "A negative frequency is an imaginary one.", "The remaining notes are on the crystal's structure and ground state.", "r²SCAN puts Cu's and Ag's filled d levels too high, so such a compound's gap is typically 0.6 to 1.1 eV too narrow, and can close."], "caution": "Some of these results are doubtful; see the notes after them.", "structure": {"cell": {"a": 7.259}, "sites": [["Ag", "6c", 0.25, 0.5, 0], ["P", "2a", 0, 0, 0], ["Se", "8e", 0.1773, 0.1773, 0.1773]], "relaxed_in": "r²SCAN", "starting_structure": "a calculated one from the Open Quantum Materials Database"}, "values": {"has_imaginary_modes": true, "most_imaginary_frequency_cm-1": -19, "most_imaginary_at": "Γ", "highest_frequency_cm-1": 412, "optical_frequencies_at_gamma_cm-1": [-19, -19, 20, 33, 33, 33, 35, 35, 35, 58, 58, 58, 59, 59, 59, 77, 77, 77, 113, 113, 113, 122, 122, 122, 130, 130, 132, 132, 132, 140, 140, 161, 161, 161, 169, 169, 169, 220, 222, 385, 385, 385, 412, 412, 412], "frequencies_at_zone_boundary_cm-1": {"M": [-16, 18, 18, 19, 21, 24, 24, 25, 25, 33, 42, 44, 44, 51, 51, 55, 71, 74, 79, 80, 80, 109, 111, 114, 115, 115, 124, 128, 128, 133, 143, 143, 145, 152, 152, 155, 157, 157, 167, 174, 224, 224, 393, 397, 397, 399, 399, 402], "X": [-14, -14, 15, 15, 22, 22, 29, 29, 30, 30, 40, 40, 55, 55, 65, 65, 76, 76, 89, 89, 91, 91, 101, 101, 114, 114, 121, 121, 132, 132, 135, 135, 149, 149, 158, 158, 166, 166, 166, 166, 223, 223, 394, 394, 399, 399, 405, 405], "R": [21, 21, 21, 21, 21, 21, 40, 40, 40, 40, 40, 40, 44, 44, 44, 44, 80, 80, 80, 80, 80, 80, 96, 96, 125, 125, 125, 125, 125, 125, 152, 152, 152, 152, 161, 161, 161, 161, 161, 161, 225, 225, 398, 398, 398, 398, 398, 398]}, "dispersion_cm-1": {"(ζ, 0, 0)": {"ζ = 0": [-19, -19, 0, 0, 0, 20, 33, 33, 33, 35, 35, 37, 58, 58, 58, 59, 59, 60, 77, 77, 84, 113, 113, 118, 122, 122, 122, 130, 130, 132, 132, 132, 140, 140, 161, 161, 161, 169, 169, 172, 220, 222, 385, 385, 397, 412, 412, 412], "ζ = 1/4*": [-17, -16, 13, 17, 17, 27, 27, 28, 34, 34, 42, 43, 43, 45, 59, 62, 71, 71, 86, 86, 87, 100, 112, 112, 113, 117, 125, 125, 128, 128, 134, 137, 144, 145, 161, 161, 162, 168, 168, 170, 222, 223, 388, 388, 400, 407, 407, 410], "ζ = 1/2": [-14, -14, 15, 15, 22, 22, 29, 29, 30, 30, 40, 40, 55, 55, 65, 65, 76, 76, 89, 89, 91, 91, 101, 101, 114, 114, 121, 121, 132, 132, 135, 135, 149, 149, 158, 158, 166, 166, 166, 166, 223, 223, 394, 394, 399, 399, 405, 405]}, "(ζ, ζ, 0)": {"ζ = 0": [-19, -19, 0, 0, 0, 20, 33, 33, 33, 35, 35, 37, 58, 58, 58, 59, 59, 60, 77, 77, 84, 113, 113, 118, 122, 122, 122, 130, 130, 132, 132, 132, 140, 140, 161, 161, 161, 169, 169, 172, 220, 222, 385, 385, 397, 412, 412, 412], "ζ = 1/4*": [-16, -11, 6, 13, 22, 25, 26, 32, 32, 34, 36, 40, 46, 48, 57, 61, 74, 74, 77, 93, 94, 100, 103, 111, 113, 120, 121, 124, 127, 127, 139, 141, 145, 147, 157, 159, 163, 165, 166, 171, 223, 223, 391, 392, 398, 404, 406, 406], "ζ = 1/2": [-16, 18, 18, 19, 21, 24, 24, 25, 25, 33, 42, 44, 44, 51, 51, 55, 71, 74, 79, 80, 80, 109, 111, 114, 115, 115, 124, 128, 128, 133, 143, 143, 145, 152, 152, 155, 157, 157, 167, 174, 224, 224, 393, 397, 397, 399, 399, 402]}, "(ζ, ζ, ζ)": {"ζ = 0": [-19, -19, 0, 0, 0, 20, 33, 33, 33, 35, 35, 37, 58, 58, 58, 59, 59, 60, 77, 77, 84, 113, 113, 118, 122, 122, 122, 130, 130, 132, 132, 132, 140, 140, 161, 161, 161, 169, 169, 172, 220, 222, 385, 385, 397, 412, 412, 412], "ζ = 1/4*": [-10, -10, 8, 19, 19, 25, 25, 30, 35, 35, 39, 41, 41, 43, 62, 67, 68, 68, 84, 84, 99, 99, 105, 108, 117, 117, 117, 125, 126, 126, 145, 145, 146, 146, 157, 158, 158, 166, 168, 168, 224, 224, 393, 393, 398, 403, 403, 403], "ζ = 1/2": [21, 21, 21, 21, 21, 21, 40, 40, 40, 40, 40, 40, 44, 44, 44, 44, 80, 80, 80, 80, 80, 80, 96, 96, 125, 125, 125, 125, 125, 125, 152, 152, 152, 152, 161, 161, 161, 161, 161, 161, 225, 225, 398, 398, 398, 398, 398, 398]}}, "density_of_states": {"bin_width_cm-1": 25, "percent_of_modes": [9, 17, 9, 8, 12, 13, 13, 0, 4, 0, 0, 0, 0, 0, 0, 8, 5], "percent_imaginary": 3.0}, "mean_frequency_cm-1": null, "zero_point_energy_meV_per_atom": null, "vibrational_entropy_J_per_K_mol_atoms": null, "isochoric_heat_capacity_J_per_K_mol_atoms": null}, "ground_state": {"method": "r²SCAN", "program": "our DFT code", "energy_above_hull_meV_per_atom": 31, "magnetic_order": "none"}, "notes_on_the_results": {"notes": ["There are imaginary modes at 3 of the 4 wavevectors that were calculated. The lowest calculated mode is 19i cm⁻¹ at Γ. It has 100% of its kinetic energy on Ag. Ag moves furthest. So the crystal would probably distort at 0 K, unless zero-point motion prevents it. Heat can make such a structure stable, which harmonic phonons can't show.", "The optical frequencies at Γ are without the shift of the longitudinal modes, which takes none above the highest.", "The sums over the modes don't count as values, since they need every mode to be real. With every imaginary mode, which is 3.0% of all, taken as a real one of the same size, the sums over the zone give a mean frequency of 132 cm⁻¹, a zero-point energy of 24.6 meV per atom, and at 298 K an entropy of 46.9 and a heat capacity of 23.6 J/(K·mol of atoms). The lowest gap in the spectrum runs from 174 to 220 cm⁻¹.", "The remaining notes are on the crystal's structure and ground state.", "Another structure of this formula, one from the Materials Project in space group Pmn2_1, lies 28 meV per atom below the crystal."]}, "run_times": {"this_property": ["Our DFT code, r²SCAN single point (16 atoms, 128 k-points): 39 s on 4 vCPUs (AMD EPYC).", "Our DFT code, r²SCAN single point, 22 runs: from 33 s (16 atoms, 128 k-points) to 1.7 min (32 atoms, 64 k-points) on 16 vCPUs (AMD EPYC), summing to 25 min.", "Our DFT code, r²SCAN DFPT permittivity and Born charges with their ground state (16 atoms, 5×5×5 k-mesh, further k-points of its own for the field's response): 1.9 min on 16 vCPUs (AMD EPYC).", "phonopy, phonon spectrum and thermal properties from given force constants (16 atoms): 2 s on 4 vCPUs (Intel Xeon).", "phonopy, phonon density of states from given force constants (16 atoms): 1 s on 4 vCPUs (Intel Xeon).", "phonopy, phonon dispersion from given force constants (16 atoms): 1 s on 4 vCPUs (Intel Xeon).", "Together these used 7.3 vCPU-hours."]}}